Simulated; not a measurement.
{"formula": "CuInSiS4", "space_group": "I-4", "property": "point defect", "of": {"defect": "P on Si's site"}, "method": {"name": "HSE06 supercell at one k-point, with the atoms held where r²SCAN left them after a search in PBEsol, and corrected for its size", "program": "VASP 6.6.1, with our DFT code for the band gap and the permittivities, and pydefect 0.10.1 for the correction"}, "notes": ["Charges from +1 to −1 were calculated, in a supercell of 56 atoms whose images lie 11.2 Å apart. There, at one mean-value k-point, away from Γ, VASP relaxed ten defect structures with PBEsol, and then, with r²SCAN, the best at each charge that the defect held. A relaxation stops, often at its first step in the second functional, once it is predicted to gain under 4 meV more in the first or 8 meV in the second, and that gain is counted. One that runs out of steps may have up to 50 meV left. The size correction (after Kumagai and Oba) uses a static permittivity of 8.7 to 9.6 by axis.", "Only the nearest neighbours are listed, so longer bonds may be left out.", "The remaining notes are on the crystal's structure and ground state.", "r²SCAN puts Cu's and Ag's filled d levels too high, so such a compound's gap is typically 0.6 to 1.1 eV too narrow, and can close."], "caution": "Some of these results are doubtful; see the notes after them.", "structure": {"cell": {"a": 5.597, "c": 9.74}, "sites": [["Cu", "2a", 0, 0, 0], ["In", "2b", 0, 0, 0.5], ["Si", "2c", 0, 0.5, 0.25], ["S", "8g", 0.2167, 0.2547, 0.1375]], "relaxed_in": "r²SCAN", "starting_structure": "a calculated one, made by putting other elements into a structure from the Materials Project or the Crystallography Open Database and relaxing it with the learned potential PET-OMat"}, "values": {"host_band_gap_eV": 2.72, "stable_charges": [1, -1], "transition_levels": [{"charges": "+1/-1", "above_valence_band_eV": 2.23, "below_conduction_band_eV": 0.49}]}, "ground_state": {"method": "r²SCAN", "program": "our DFT code", "energy_above_hull_meV_per_atom": 0, "magnetic_order": "none"}, "notes_on_the_results": {"notes": ["VASP then ran HSE06 on three of the defect's structures and on the perfect cell, with the atoms held. Those are the states that were stable in r²SCAN or might become so, and the hybrid hasn't tested any other charge. The valence-band top is the perfect cell's highest level, moved by r²SCAN's step from its k-point to the true top, and the gap of 2.7 eV is HSE06's by our DFT code.", "As the Fermi level rises through the gap, the defect's charge goes from +1 to −1. (+1/−1) lies 2.23 eV above the valence-band top and 0.49 eV below the conduction-band bottom. It takes more than one electron at once (negative U), and there the charge 0 lies 0.17 eV higher.", "Counting from the valence-band top, the study from r²SCAN's energies, in the same gap, has (+1/−1) at 2.15 eV.", "At a charge of +1, it has 4 S at 2.07 Å, where Si had 4 S at 2.13 Å. At a charge of −1, it has 3 S at 2.16 to 2.21 Å, where Si had 4 S at 2.13 Å (of which 1 S is now 2.87 Å away), and lies 0.3 Å off the site, and one S atom has moved 0.8 Å away from the defect's site.", "HSE06 often makes so wide a gap too narrow, by a few tenths of an eV or, in the widest, by over 2 eV, so levels may lie further from one edge or both than is given, and one just inside the true gap may be missed."], "on_the_method": {"known_error": "Twenty donors' levels were 0.13 eV from measured ones on average, but the eight deeper than 0.1 eV were 0.3 off and the worst 1.2."}}, "run_times": {"this_property": ["Our DFT code, r²SCAN single point (7 atoms, 4×4×4 k-mesh): 5 s on 4 vCPUs (Intel Xeon 6975P-C).", "Our DFT code, HSE06 single point with band energies (7 atoms, 4×4×4 k-mesh, bands at 1 k-point): 21 s on 16 vCPUs (AMD EPYC).", "Our DFT code, r²SCAN single point with band energies (7 atoms, 128 k-points, bands at 4 k-points): 6 s on 4 vCPUs (Intel Xeon 6975P-C).", "Our DFT code, r²SCAN DFPT Γ-point phonons, permittivity and Born charges with their ground state (7 atoms, 5×5×5 k-mesh, further k-points of its own for the field's response): 25 s on 16 vCPUs (AMD EPYC).", "pydefect, finite-size charge corrections, 17 runs: 1 to 2 s each on 4 vCPUs (Intel Xeon), summing to 33 s.", "Its runs, timed or not, include those on the perfect crystal, and the semilocal search for the defect's structures."]}}